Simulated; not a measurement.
{"formula": "Rb3BaPu2O9", "space_group": "Cm", "property": "effective masses", "method": {"name": "r²SCAN without spin–orbit coupling or phonons, as the bare bands' conductivity masses, averaged over each edge's carriers at 300 K", "program": "The DFT code and BoltzTraP2 26.3.1"}, "notes": ["A carrier's mass is the harmonic mean over directions.", "The distance to the next band is the least at one k-point, among the states within 0.1 eV of the edge.", "The moments are held in their order, which a real crystal may have lost at 300 K. Another order, even of nearly the same energy, can halve or double a heavy mass.", "Values are capped at 50 mₑ. A heavier mass is only rough, and the interpolation's noise can make it far too light.", "In reality an actinide's 5f bands are much changed by spin–orbit coupling and by correlation, which are left out, so the figures for any edge that is made of them are only a rough guide.", "The remaining notes are on the crystal's structure and ground state.", "A partly filled 5f shell has several states in r²SCAN, and a calculation can end in one that is up to 0.1 eV per atom above the lowest, with another gap and another ranking of the magnetic orders. An order of the 5f electrons can distort a crystal far more here than it really does: in our tests it strained a cubic one by 3.5%.", "r²SCAN puts the filled 5f levels of plutonium too high and the empty ones too low, so the real gap may be much wider than r²SCAN's, as it was by 1.5 to 2 eV in our tests of three dioxides.", "With spin–orbit coupling a gap in r²SCAN is usually too narrow, so it needn't be nearer the real one than the gap without.", "r²SCAN can choose the wrong magnetic order, or give one to a crystal that really has none."], "caution": "Some of these results are doubtful; see the notes after them.", "values": {"electron_mass_mₑ": 8.8, "electron_masses_by_direction_mₑ": {"along b": 3.6, "at 5° from the normal to the bc plane": 21, "at 5° from c": "over 50"}, "electron_density_of_states_mass_mₑ": 6.4, "effective_density_of_conduction_states_at_300_K_per_cm3": 4.1e+20, "distance_to_the_next_conduction_band_of_its_spin_eV": 0.06, "hole_mass_mₑ": 25, "hole_masses_by_direction_mₑ": {"along b": 8.6, "at 16° from [101]": "over 50", "at 2° from [10−1]": "over 50"}, "hole_density_of_states_mass_mₑ": 15, "effective_density_of_valence_states_at_300_K_per_cm3": 1.4e+21, "distance_to_the_next_valence_band_of_its_spin_eV": 0.8}, "structure": {"cell": {"a": 10.908, "b": 6.254, "c": 7.815, "beta": 90.34}, "sites": [["Rb", "2a", 0, 0, 0], ["Rb", "2a", 0.3301, 0, 0.6625], ["Rb", "2a", 0.6649, 0, 0.33], ["Ba", "2a", 0.9991, 0, 0.4965], ["Pu", "2a", 0.3287, 0, 0.1501], ["Pu", "2a", 0.6662, 0, 0.8487], ["O", "2a", 0.1777, 0, 0.2957], ["O", "2a", 0.5209, 0, 0.9971], ["O", "2a", 0.8061, 0, 0.7033], ["O", "4b", 0.0902, 0.2796, 0.7046], ["O", "4b", 0.2525, 0.249, 0.9955], ["O", "4b", 0.4006, 0.22, 0.294]], "relaxed_in": "r²SCAN", "starting_structure": "a calculated one from the Alexandria database"}, "ground_state": {"method": "r²SCAN", "program": "dft", "energy_above_hull_meV_per_atom": 52, "magnetic_order": "antiferromagnetic"}, "notes_on_the_results": {"notes": ["Electrons: 3.56 mₑ along b, 21.0 at 5° from the normal to the bc plane and 82 at 5° from c, with a harmonic mean of 8.80. Their density-of-states mass, with all bands and valleys, is 6.39 mₑ. At the edge's own wavevector, the next band of its spin lies 0.12 eV higher. Among the states within 0.1 eV of the edge, that vertical distance falls to about 0.06 eV.", "Holes: 8.64 mₑ along b, 330 at 16° from [101] and 2900 at 2° from [10−1], with a harmonic mean of 25.2. Their density-of-states mass, with all bands and valleys, is 14.8 mₑ. At the edge's own wavevector, the next band of its spin lies 0.92 eV lower. Among the states within 0.1 eV of the edge, that vertical distance falls to about 0.80 eV.", "The gap of these bands, 0.74 eV, is well under HSE06's, 2.44, so their edges may be other states than the real ones, or have other shapes.", "The magnetic cell is twice as large as the crystal's primitive cell. That folds the bands, so the next band can be the same one, brought from another wavevector.", "The remaining notes are on the crystal's structure and ground state.", "The crystal's relaxation began in space group P-3m1 with 15 atoms in the primitive cell, and didn't keep that symmetry.", "The ground state's moments on plutonium are the spins alone, without the orbital moments that spin–orbit coupling brings. The real moments on plutonium, and their order, may be quite different, or they may vanish."], "on_the_method": {"known_error": "We have no test on magnets or on bands as narrow as its electrons' and holes', whose masses depend strongly on the functional, and whose real carriers often hop as small polarons."}}, "run_times": {"this_property": ["r²SCAN single point with band energies, 5 runs (30 atoms, 72 k-points, spin-polarised): from 70 s (bands at 1 k-point) to 15 min (bands at 320 k-points) on 16 vCPUs, summing to 40 min.", "BoltzTraP2, band interpolation and Boltzmann transport (30 atoms, 14 bands, 160 irreducible k-points): 5 s on 4 vCPUs (Intel Xeon).", "Together these used 11 vCPU-hours."]}}